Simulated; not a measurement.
{"formula": "P4ON6", "space_group": "Pnnm", "property": "spin–orbit splittings at the band edges", "method": {"name": "r²SCAN with spin–orbit coupling", "program": "dft", "known_error": "In our tests on 11 semiconductors with no atom heavier than tellurium, r²SCAN's split-off energies were typically 5% under the measured ones (in Carrier and Wei, arXiv:cond-mat/0403409), while its gaps are usually too narrow, and its spin splittings have had only one test against measurement (Sakano et al., arXiv:1205.3005)."}, "notes": ["The bands, and so the gap, were made self-consistent with spin–orbit coupling, with no atom moved.", "The crystal has an inversion, which with time reversal keeps every level twofold, so no band's spins are split.", "Coordinates of k are in the reciprocal axes of the conventional cell.", "The remaining notes are on the crystal's structure and ground state.", "The gap in r²SCAN is typically 20 to 30% too narrow, by our tests."], "structure": {"cell": {"a": 6.115, "b": 6.859, "c": 6.839}, "sites": [["P", "4e", 0, 0, 0.1859], ["P", "4g", 0.2057, 0.36, 0], ["O", "2c", 0, 0.5, 0], ["N", "4g", 0.1022, 0.137, 0], ["N", "8h", 0.1754, 0.8794, 0.2987]], "relaxed_in": "r²SCAN", "starting_structure": "a calculated one from the Materials Project"}, "values": {"r²SCAN_gap_without_the_coupling_eV": 5.12, "r²SCAN_gap_with_the_coupling_eV": 5.11, "valence_top_at": "near k = (0, 0, 0.49)", "conduction_bottom_at": "near k = (0.41, 0.36, 0)", "valence_spin_splitting_meV": 0, "valence_spin_splitting_coefficient_α_eV_Å": 0, "conduction_spin_splitting_meV": 0, "conduction_spin_splitting_coefficient_α_eV_Å": 0}, "ground_state": {"method": "r²SCAN", "program": "dft", "energy_above_hull_meV_per_atom": 0, "magnetic_order": "none"}, "notes_on_the_results": {"notes": ["Without the coupling, neither edge is a threefold level that lies clear of the other bands, so no split-off energy is given."]}, "run_times": {"this_property": ["r²SCAN+SOC single point with band energies (22 atoms, 36 k-points, with a search for the band edges): 3.6 min on 16 vCPUs (AMD EPYC)."]}}